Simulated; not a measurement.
{"material": "amorphous SiO₂/largely crystalline HfO₂ with an oxide layer of 50% Li and 50% Sn, at 3.6×10¹⁴ cations/cm²", "family": "thinner and thicker dipole layers between amorphous silica and largely crystalline hafnia", "design": {"dopant": "Sn", "codopant": "Li", "share": 50, "cations": 4}, "added_cations_1e14_per_cm2": {"Li": 1.81, "Sn": 1.81}, "method": "Learned potentials made this structure. NEP89 quenched the two films, and PET-MAD relaxed them, and then, with every mass set to 25 u, melted the middle of the stack at 5000 K, held it at 3200 K for 4.5 ps, cooled it to 1400 K in 9 ps and then to 100 K, and relaxed it. r²SCAN at 500 eV (PAW, Γ point, dipole correction) then relaxed it for up to 12 steps, towards 0.12 eV/Å. Atoms tagged 0 stayed where the potentials put them, and those tagged 2 moved as one body. The undoped stacks' and crystalline oxides' values were calculated beforehand in the DFT code, with the same PAW files. A threshold shift is the vacuum step of a blank, which is the same stack with a layer of HfO₂, less this stack's. The blank's layer has as many cations as this one. What HSE06 adds to the blank is taken from a blank with eight. No cell was tested for whether bonds still join the silica to the hafnia.", "check_against_measurements": "At this dose the method failed its check. With La, Al and Y, mean shifts from the blank were 0.165 V off, where predicting no shift gives 0.166, though the three came out in the measured order. From the stack with no layer, which wasn't the check's zero, they were 0.05 V off. The measured values were interpolated or scaled from other doses, and the other elements and quantities are unchecked at this one. No measured shift was compared for Li. No measured shift was compared for Sn.", "limits": "There is no silicon channel, gate metal or fixed charge, and the layer was put at the interface by hand. The potentials have no explicit long-range electrostatics. PET-MAD's energies favour large dipoles more than r²SCAN's do, so it probably exaggerates differences between layers. The slab's free faces can set its gap. The melt's height is fixed by an assumed volume for each oxide, which the added thickness mostly repeats.", "note": "This is one small glass. Its step scatters from glass to glass by 0.6 to 1.2 V, depending on the layer, so only the mean of many is a prediction. A state's shares are as the DFT code divides it among the atoms, and another division would give other shares.", "zero_of_the_shifts": "The blank only adds HfO₂ to HfO₂, which should shift nothing, yet its vacuum step lies 0.21 ± 0.05 V from that of the stack with no layer, for an unknown cause. So the zero of these shifts is unsure by about that much, and those from the blank were mostly more negative than the measured ones.", "threshold_shift_of_all_cells_V": {"mean": -0.306, "standard_error": 0.077, "cells": 124, "mean_from_the_stack_with_no_layer": -0.094}, "r2SCAN": {"vacuum_step_hafnia_less_silica_eV": -0.834, "slab_gap_eV": 2.885, "highest_filled_state_shares": {"Si": 0.0, "O": 0.95, "Hf": 0.05, "Li": 0.0, "Sn": 0.0}, "lowest_empty_state_shares": {"Si": 0.02, "O": 0.57, "Hf": 0.07, "Li": 0.0, "Sn": 0.34}, "threshold_shift_V": -0.233, "largest_force_left_eV_per_angstrom": 0.689, "dopants": {"Li": {"effective_coordination_number": 3.39, "oxygen_bond_angstrom": 2.017, "share_of_its_oxygens_on_Si": 0.57, "share_of_its_oxygens_on_Hf": 0.43}, "Sn": {"effective_coordination_number": 4.5, "oxygen_bond_angstrom": 2.019, "share_of_its_oxygens_on_Si": 0.67, "share_of_its_oxygens_on_Hf": 0.56}}, "Si_O_Si_bridges": 41, "oxygens_on_one_Si": 14, "O_O_bonds": 0}, "structure_from_the_learned_potentials": {"cell_angstrom": [10.5, 10.5, 28.0], "elements": "Si Si Si O O Si O Si O O O O O Si O Si O Si O O O Si O O Si O O O O O Si Si Si O Si Si O Si O O O O Si O Si O O O O O Si Si O O O Si Si O O O Si O O Si O O O O O O O O Hf O O O Hf O O O O O O O O O O O Hf Hf O O O O Hf O Hf Hf Hf Hf Hf O O O O Hf O Hf O Hf Hf O O O O Hf O O Hf O Hf Hf Hf O O Hf Hf O Hf Hf O O O O Hf O O O O O O O O O Li Sn Li Sn O O O O O", "tags": "100000100111101010100010000011111100110000011010001111111110111101101000122212212212222111111221112121211212122211211122211221112212212111221221111111111", "positions_angstrom": [[5.18, 5.101, 13.312], [4.351, 6.326, 9.077], [2.448, 8.462, 8.229], [2.838, 4.144, 6.388], [7.627, 9.33, 5.531], [5.653, 1.527, 7.978], [4.817, 1.048, 9.305], [7.677, 0.293, 6.225], [6.146, 0.677, 6.659], [1.744, 5.59, 12.605], [4.222, 8.94, 12.315], [3.727, 6.236, 10.595], [2.67, 7.55, 14.026], [7.079, 5.138, 6.331], [9.497, 2.059, 15.256], [1.261, 4.443, 6.638], [2.589, 3.892, 10.434], [0.442, 7.311, 6.579], [2.83, 0.337, 10.893], [1.574, 8.473, 6.845], [0.241, 3.421, 5.837], [9.214, 2.897, 6.154], [0.54, 4.368, 14.825], [8.537, 1.519, 5.494], [8.112, 7.9, 6.161], [5.745, 7.101, 8.919], [7.882, 7.853, 7.782], [10.353, 6.924, 8.03], [0.236, 3.023, 10.391], [9.458, 1.854, 12.419], [0.263, 7.331, 9.562], [7.793, 5.024, 11.454], [4.151, 7.912, 13.601], [0.835, 6.025, 10.345], [7.291, 6.694, 8.771], [4.309, 4.074, 7.067], [8.184, 3.584, 10.795], [2.707, 0.818, 14.874], [3.362, 9.729, 8.577], [4.557, 2.524, 7.379], [8.149, 4.062, 5.769], [8.451, 0.153, 7.643], [8.473, 1.536, 8.511], [9.742, 7.902, 10.702], [3.217, 0.665, 9.353], [7.405, 5.312, 7.923], [1.407, 8.471, 9.451], [3.285, 7.091, 8.143], [7.002, 2.208, 8.581], [9.685, 7.836, 5.726], [3.571, 10.4, 12.238], [9.349, 2.465, 10.949], [7.684, 6.17, 10.274], [3.984, 4.367, 12.422], [7.895, 7.591, 15.822], [0.462, 2.894, 15.341], [5.579, 1.194, 13.869], [8.958, 1.212, 9.992], [2.782, 5.976, 16.339], [4.376, 4.826, 8.502], [2.85, 5.132, 11.46], [5.09, 6.701, 13.125], [6.746, 2.252, 13.683], [1.473, 3.31, 9.416], [0.984, 4.418, 8.258], [2.182, 1.869, 8.888], [4.772, 1.032, 12.439], [9.368, 2.627, 7.751], [4.983, 4.682, 14.838], [7.318, 6.586, 5.596], [1.026, 5.926, 6.001], [5.529, 4.662, 6.141], [1.65, 9.829, 18.339], [4.132, 6.491, 20.683], [6.619, 1.244, 22.442], [4.132, 9.99, 20.685], [6.93, 3.202, 18.41], [6.662, 6.491, 20.485], [1.415, 6.487, 20.506], [5.556, 4.748, 18.848], [6.618, 4.742, 22.44], [3.82, 1.237, 22.503], [5.552, 1.266, 18.899], [9.059, 8.239, 22.506], [1.374, 4.737, 22.462], [6.619, 8.247, 22.435], [9.389, 2.984, 20.691], [1.592, 1.955, 14.669], [6.958, 10.29, 18.419], [1.48, 6.158, 14.844], [5.535, 10.145, 16.989], [0.424, 4.769, 18.85], [7.996, 4.77, 17.921], [6.661, 9.998, 20.481], [2.671, 6.488, 22.086], [8.174, 10.098, 16.672], [1.514, 6.542, 18.263], [8.471, 1.048, 13.864], [0.006, 1.236, 20.986], [9.696, 1.02, 17.194], [7.912, 9.989, 22.07], [2.585, 10.469, 13.516], [1.416, 9.989, 20.505], [5.672, 2.944, 16.922], [3.133, 3.037, 16.855], [2.671, 2.986, 22.085], [4.755, 8.516, 14.983], [0.004, 4.736, 20.988], [0.349, 8.229, 18.924], [7.912, 6.488, 22.073], [2.671, 9.988, 22.086], [9.388, 9.987, 20.689], [6.948, 8.326, 18.573], [2.743, 0.122, 16.318], [6.664, 2.987, 20.483], [1.813, 3.251, 18.474], [0.481, 2.706, 16.963], [8.122, 1.537, 18.342], [7.912, 2.985, 22.072], [3.819, 8.238, 22.502], [5.25, 4.74, 20.966], [4.372, 4.746, 16.857], [6.852, 6.353, 18.291], [1.416, 2.982, 20.504], [4.134, 2.989, 20.687], [9.706, 8.441, 15.581], [4.243, 1.371, 17.264], [5.414, 6.543, 17.008], [5.249, 8.242, 20.964], [5.252, 1.24, 20.966], [2.939, 4.913, 18.545], [1.375, 8.239, 22.463], [9.058, 4.735, 22.504], [10.463, 7.318, 13.968], [0.005, 8.238, 20.988], [0.446, 6.986, 16.455], [2.796, 1.177, 18.645], [2.794, 8.209, 18.134], [1.376, 1.24, 22.463], [9.062, 1.235, 22.504], [0.2, 1.002, 18.877], [9.389, 6.488, 20.694], [3.818, 4.74, 22.501], [9.258, 9.8, 14.182], [3.856, 7.727, 16.608], [10.447, 6.607, 12.098], [4.942, 2.875, 11.521], [6.53, 8.982, 15.67], [0.271, 9.868, 16.733], [8.952, 5.431, 12.479], [6.571, 10.407, 14.195], [4.322, 1.381, 14.917], [6.444, 4.721, 12.318]]}, "structure_after_r2SCAN": {"cell_angstrom": [10.5, 10.5, 28.0], "elements": "Si Si Si O O Si O Si O O O O O Si O Si O Si O O O Si O O Si O O O O O Si Si Si O Si Si O Si O O O O Si O Si O O O O O Si Si O O O Si Si O O O Si O O Si O O O O O O O O Hf O O O Hf O O O O O O O O O O O Hf Hf O O O O Hf O Hf Hf Hf Hf Hf O O O O Hf O Hf O Hf Hf O O O O Hf O O Hf O Hf Hf Hf O O Hf Hf O Hf Hf O O O O Hf O O O O O O O O O Li Sn Li Sn O O O O O", "tags": "100000100111101010100010000011111100110000011010001111111110111101101000122212212212222111111221112121211212122211211122211221112212212111221221111111111", "positions_angstrom": [[5.433, 5.243, 13.214], [4.351, 6.326, 9.077], [2.448, 8.462, 8.229], [2.838, 4.144, 6.388], [7.627, 9.33, 5.531], [5.653, 1.527, 7.978], [4.896, 0.976, 9.287], [7.677, 0.293, 6.225], [6.146, 0.677, 6.659], [1.847, 5.746, 12.564], [4.624, 9.085, 12.161], [3.776, 6.301, 10.599], [3.084, 7.624, 13.794], [7.079, 5.138, 6.331], [10.118, 2.2, 15.258], [1.261, 4.443, 6.638], [2.639, 3.988, 10.47], [0.442, 7.311, 6.579], [3.058, 0.438, 10.974], [1.574, 8.473, 6.845], [0.241, 3.421, 5.837], [9.214, 2.897, 6.154], [0.996, 4.577, 14.784], [8.537, 1.519, 5.494], [8.112, 7.9, 6.161], [5.745, 7.101, 8.919], [7.882, 7.853, 7.782], [10.353, 6.924, 8.03], [0.375, 2.924, 10.31], [9.826, 1.83, 12.373], [0.219, 7.333, 9.59], [7.973, 5.092, 11.431], [4.558, 8.033, 13.411], [0.632, 5.983, 10.379], [7.291, 6.694, 8.771], [4.309, 4.074, 7.067], [8.443, 3.652, 10.851], [3.315, 1.065, 14.903], [3.362, 9.729, 8.577], [4.557, 2.524, 7.379], [8.149, 4.062, 5.769], [8.451, 0.153, 7.643], [8.473, 1.536, 8.511], [9.799, 8.031, 10.764], [3.294, 0.665, 9.384], [7.405, 5.312, 7.923], [1.434, 8.408, 9.466], [3.285, 7.091, 8.143], [7.002, 2.208, 8.581], [9.685, 7.836, 5.726], [3.985, 10.558, 12.224], [9.511, 2.439, 10.929], [7.793, 6.207, 10.24], [4.118, 4.533, 12.49], [8.378, 7.84, 16.174], [1.036, 3.106, 15.313], [6.113, 1.26, 13.803], [8.954, 1.23, 10.003], [3.3, 6.246, 16.249], [4.376, 4.826, 8.502], [2.962, 5.197, 11.505], [5.538, 6.835, 12.96], [7.27, 2.333, 13.65], [1.592, 3.353, 9.41], [0.984, 4.418, 8.258], [2.323, 1.909, 8.908], [5.263, 1.128, 12.382], [9.368, 2.627, 7.751], [5.43, 4.908, 14.757], [7.318, 6.586, 5.596], [1.026, 5.926, 6.001], [5.529, 4.662, 6.141], [2.463, 10.16, 18.264], [5.036, 6.876, 20.63], [7.524, 1.63, 22.389], [5.036, 10.376, 20.632], [7.7, 3.616, 18.322], [7.566, 6.877, 20.432], [2.319, 6.872, 20.454], [6.283, 5.182, 18.743], [7.523, 5.128, 22.387], [4.724, 1.622, 22.45], [6.33, 1.61, 18.812], [9.963, 8.624, 22.453], [2.278, 5.123, 22.41], [7.523, 8.633, 22.382], [10.293, 3.369, 20.638], [2.216, 2.212, 14.654], [7.617, 10.557, 18.372], [1.863, 6.382, 14.809], [6.29, 10.51, 16.812], [1.193, 5.114, 18.797], [8.68, 5.228, 17.842], [7.565, 10.383, 20.428], [3.575, 6.873, 22.033], [9.074, 10.155, 17.034], [2.229, 6.858, 18.205], [8.97, 1.176, 13.941], [0.911, 1.621, 20.933], [10.416, 1.281, 17.254], [8.816, 10.374, 22.017], [3.146, 10.621, 13.607], [2.32, 10.374, 20.452], [6.362, 3.348, 16.878], [3.818, 3.35, 16.76], [3.575, 3.372, 22.033], [5.105, 8.704, 14.807], [0.908, 5.121, 20.935], [1.132, 8.611, 18.863], [8.816, 6.874, 22.02], [3.575, 10.374, 22.034], [10.292, 10.372, 20.636], [6.932, 8.69, 18.734], [3.448, 0.431, 16.367], [7.568, 3.372, 20.43], [2.539, 3.548, 18.391], [1.136, 3.008, 16.928], [8.804, 1.92, 18.227], [8.816, 3.37, 22.019], [4.723, 8.623, 22.449], [6.154, 5.126, 20.914], [5.003, 5.075, 16.802], [7.456, 6.789, 18.17], [2.32, 3.368, 20.451], [5.039, 3.375, 20.634], [10.236, 8.773, 15.834], [4.995, 1.742, 17.207], [6.007, 6.95, 16.802], [6.153, 8.627, 20.911], [6.156, 1.626, 20.913], [3.686, 5.228, 18.461], [2.279, 8.625, 22.41], [9.962, 5.12, 22.451], [10.761, 7.47, 14.041], [0.909, 8.624, 20.935], [1.005, 7.275, 16.48], [3.603, 1.574, 18.611], [3.522, 8.514, 17.995], [2.28, 1.625, 22.41], [9.966, 1.62, 22.452], [1.031, 1.38, 18.838], [10.293, 6.873, 20.641], [4.722, 5.125, 22.448], [9.714, 9.938, 14.348], [4.293, 7.903, 16.411], [10.526, 6.76, 12.186], [5.478, 3.053, 11.546], [6.846, 8.946, 15.659], [1.055, 10.181, 16.662], [8.956, 5.648, 12.564], [7.09, 10.468, 14.211], [4.912, 1.631, 14.85], [6.548, 4.664, 12.132]]}, "run_times": ["melt and quench of 2 cells with the learned potential PET-MAD, 64 runs (153 atoms): 2,410 to 6,810 s each on 4 vCPUs (AMD EPYC, Intel Xeon).", "r²SCAN relaxation, 128 runs (153 atoms): 100 to 807 s each on 16 vCPUs (AMD EPYC, Intel Xeon).", "HSE06 single point, 4 runs (153 atoms): 536 to 932 s each on 16 vCPUs (AMD EPYC, Intel Xeon)."]}